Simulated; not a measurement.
{"formula": "Mg7Zr2", "space_group": "P-31m", "property": "electric field gradients and quadrupole couplings", "method": {"name": "r²SCAN", "program": "dft", "known_error": "In our tests on 74 crystals, none a known magnet or with a U, 83 quadrupole couplings lay typically 10% from the measured ones, but small ones can be far off, and in four salts with nearly degenerate d orbitals Fe's Mössbauer splittings were mostly 1.6 to 3 times too large."}, "notes": ["The gradients are for atoms at rest. Vzz is the tensor's principal value of largest size. A coupling is the size of eQVzz/h, for the isotope's tabulated quadrupole moment Q (Stone, IAEA, INDC(NDS)-0833, 2021). A site's number counts its element's sites in the structure's order.", "The gradients are those of the magnetic state, whose order, uneven filling of the orbitals or slight distortion can give a site a gradient or an asymmetry that the structure's symmetry forbids. Where it makes a site's atoms differ, the largest is given. An NQR line leaves out the hyperfine field of that order, which would split it.", "The remaining notes are on the crystal's structure and ground state.", "r²SCAN can give a metal moments that are too large, or that the real one lacks, and can choose the wrong order."], "caution": "Some of these results are doubtful; see the notes after them.", "values": {"sites": {"Mg1": {"Vzz_1e21_V_per_m2": 1.91, "asymmetry": 0.0, "Vzz_axis": "along c", "isotope": "25Mg", "quadrupole_coupling_size_MHz": 9.19, "highest_NQR_line_MHz": 2.76}, "Mg2": {"Vzz_1e21_V_per_m2": -0.84, "asymmetry": 0.54, "Vzz_axis": "at 30° to its shortest bond (to Zr)", "isotope": "25Mg", "quadrupole_coupling_size_MHz": 4.04, "highest_NQR_line_MHz": 1.15}, "Zr": {"Vzz_1e21_V_per_m2": 3.8, "asymmetry": 0.0, "isotope": "91Zr", "quadrupole_coupling_size_MHz": 16.2, "highest_NQR_line_MHz": 4.85}}}, "structure": {"cell": {"a": 5.492, "c": 7.841}, "sites": [["Mg", "1a", 0, 0, 0], ["Mg", "6k", 0.3339, 0, 0.3305], ["Zr", "2c", "1/3", "2/3", 0]], "relaxed_in": "r²SCAN", "starting_structure": "a calculated one from the Alexandria database"}, "ground_state": {"method": "r²SCAN", "program": "dft", "energy_above_hull_meV_per_atom": 73, "magnetic_order": "ferromagnetic"}, "notes_on_the_results": {"notes": ["At Zr, a coarser mesh of k-points may change the gradient by up to a quarter, or by 0.04 × 10²¹ V/m² where it is small."]}, "run_times": {"this_property": ["r²SCAN single point with electric field gradients, 2 runs (9 atoms, spin-polarised): 37 s (1,152 k-points) and 55 s (2,187 k-points) on 16 vCPUs (AMD EPYC)."]}}